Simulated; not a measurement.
{"formula": "CaSiO3", "space_group": "P2_1/m", "property": "Bader charges", "method": {"name": "r²SCAN, with Bader's analysis of the density", "program": "our DFT code", "known_error": "In our tests on over 100 crystals, our DFT code's and VASP's mean charges of an element differed by 0.01 e in the median, and by about 0.3 e at most, in perchlorates, where our DFT code's match a calculation with all the electrons."}, "notes": ["Sites are numbered by element in the order of the structure's list, and are given only where an element's atoms differ by 0.05 e or more.", "A Bader charge is not an oxidation state: in a salt it's usually smaller, and in an alloy it also counts how the atoms share the space.", "Our own script averages the atoms' charges, and gives any maximum of the density on a bond between two like atoms of a non-metal or metalloid to those atoms.", "The remaining notes are on the crystal's structure and ground state.", "The gap in r²SCAN is typically 20 to 30% too narrow, by our tests."], "caution": "The crystal's structure or ground state is in some doubt; see the notes after the results.", "structure": {"cell": {"a": 7.03, "b": 6.972, "c": 8.078, "beta": 97.02}, "sites": [["Ca", "2e", 0.0098, 0.25, 0.0105], ["Ca", "2e", 0.0943, 0.25, 0.6248], ["Ca", "2e", 0.6379, 0.25, 0.2958], ["Si", "2e", 0.5165, 0.25, 0.8616], ["Si", "4f", 0.2452, 0.0185, 0.3263], ["O", "2e", 0.2929, 0.25, 0.8767], ["O", "2e", 0.2988, 0.25, 0.3376], ["O", "2e", 0.6715, 0.25, 0.0242], ["O", "4f", 0.059, 0.517, 0.1944], ["O", "4f", 0.2051, 0.5462, 0.5085], ["O", "4f", 0.4414, 0.5634, 0.2611]], "relaxed_in": "r²SCAN", "starting_structure": "a calculated one from the Open Quantum Materials Database"}, "values": {"mean_charges_e": {"Ca": 1.64, "Si": 3.31, "O": -1.65}, "charges_of_unlike_sites_e": {"O1": -1.62, "O2": -1.71, "O3": -1.62, "O4": -1.63, "O5": -1.63, "O6": -1.7}, "mean_basin_volumes_Å3": {"Ca": 12.4, "Si": 2.8, "O": 16.8}}, "ground_state": {"method": "r²SCAN", "program": "our DFT code", "energy_above_hull_meV_per_atom": 56, "magnetic_order": "none"}, "notes_on_the_results": {"notes": ["The remaining notes are on the crystal's structure and ground state.", "The crystal's relaxation began in space group P-1 with 30 atoms in the primitive cell, and ended within 0.03 Å of the higher symmetry of space group P2_1/m.", "The crystal lies 56 meV per atom above another structure of this formula, a measured one (COD 9005777) in space group P-1."]}, "run_times": {"this_property": ["Our DFT code, r²SCAN single point with Bader charges (30 atoms, 108 k-points): 27 s on 16 vCPUs (AMD EPYC)."]}}